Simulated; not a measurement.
{"formula": "Na2Ag2ThSe4", "space_group": "C2/m", "property": "relaxed structure and formation energy", "method": {"name": "r²SCAN+rVV10", "program": "our DFT code"}, "notes": ["A learned potential took the relaxation's first steps, and DFT finished it. No distortion of lower symmetry was looked for, except any that an order of spins or orbitals brings, so the crystal may be unstable against one.", "The values with spin–orbit coupling rest on a further run, with no atom moved. All the others leave it out. In our tests on ThN and ThTe, the coupling raised the formation energy by 0.01 eV per atom in our DFT code, but by 0.06 and 0.03 in VASP.", "The hull is built from a list of measured and predicted phases of these elements, in the same method. Most of those were relaxed by a learned potential and then loosely by DFT, which in a few left the potential's cell as it was.", "In our tests the cohesive energies of 22 transition metals missed by 0.4 eV per atom on average, and a compound carries its elements' errors in proportion.", "In our tests the cohesive energies of Th to Cm missed by up to 1 eV per atom.", "A label such as Se1 counts that element's sites, in the structure's order.", "The formation energy is relative to bcc Na, fcc Ag, fcc Th and trigonal Se.", "Our list of phases has no other structure of this formula, so none was compared.", "Thorium has no stable isotope, so this crystal is radioactive.", "r²SCAN+rVV10 puts Cu's and Ag's filled d levels too high, so such a compound's gap is typically 0.6 to 1.1 eV too narrow, and can close."], "values": {"formation_energy_eV_per_atom": -1.181, "energy_above_hull_meV_per_atom": 34, "cohesive_energy_eV_per_atom": 4.04, "band_gap_eV": 1.46, "gap_is_direct": true, "least_direct_gap_eV": 1.46, "density_g_per_cm3": 6.04, "volume_Å3_per_atom": 24.71, "magnetic_order": "none", "formation_energy_with_spin_orbit_eV_per_atom": -1.18, "band_gap_with_spin_orbit_eV": 1.45, "least_direct_gap_with_spin_orbit_eV": 1.45, "dimensions_of_bonding": 3, "is_polar": false, "nearest_neighbours_Å": {"Ag–Se": 2.64, "Th–Se": 2.93, "Na–Se": 2.98}, "neighbours": {"Na": "7 Se (5 at 2.98 to 3.18 and 2 at 3.68 Å) and 1 Ag at 3.35 Å", "Ag": "4 Se (1 at 2.64, 2 at 2.72 and 1 at 2.77 Å), 2 Ag at 2.87 Å, 1 Na at 3.35 Å and 2 Th at 3.53 Å [AgSe₄ tetrahedron, angles 101 to 117°]", "Th": "6 Se at 2.93 Å and 4 Ag at 3.53 Å [ThSe₆ octahedron, angles 85 to 95°]", "Se1": "3 Ag (2 at 2.72 and 1 at 2.77 Å), 1 Th at 2.93 Å and 3 Na (2 at 2.98 and 1 at 3.18 Å)", "Se2": "1 Ag at 2.64 Å, 2 Th at 2.93 Å and 4 Na (2 at 3.14 and 2 at 3.68 Å)"}, "shortest_distances_of_other_pairs_Å": {"Na–Th": 3.9, "Na–Na": 3.97}, "lowest_mixture_of_other_formulas": [{"formula": "Na2ThSe3", "space_group": "C2/m", "share_of_atoms": 0.667, "formation_energy_eV_per_atom": -1.76, "structure_is_from": "Alexandria"}, {"formula": "Ag2Se", "space_group": "P2_12_12_1", "share_of_atoms": 0.333, "formation_energy_eV_per_atom": -0.125, "structure_is_from": "the Materials Project"}], "energy_above_that_mixture_meV_per_atom": 34}, "structure": {"cell": {"a": 15.217, "b": 4.205, "c": 7.728, "beta": 115.9}, "sites": [["Na", "4i", 0.1407, 0, 0.5598], ["Ag", "4i", 0.3167, 0, 0.0123], ["Th", "2a", 0, 0, 0], ["Se", "4i", 0.2124, 0, 0.23], ["Se", "4i", 0.4982, 0, 0.7348]], "relaxed_in": "r²SCAN+rVV10", "before_relaxation": {"source": "a calculated one from the Alexandria database", "space_group": "C2/m", "cell": {"a": 15.503, "b": 4.258, "c": 7.859, "beta": 116.41}, "sites": [["Na", "4i", 0.1442, 0, 0.5596], ["Ag", "4i", 0.3202, 0, 0.0192], ["Th", "2a", 0, 0, 0], ["Se", "4i", 0.211, 0, 0.2226], ["Se", "4i", 0.4942, 0, 0.7361]]}}, "notes_on_the_results": {"notes": ["Through its 7 Se, Na shares faces with 3 Na and 1 Th, edges with 4 Na, 3 Ag and 1 Th, and corners with 7 Ag and 6 Th. Through its 4 Se, Ag shares edges with 3 Na, 2 Ag and 2 Th, and corners with 7 Na, 2 Ag (Ag–Se–Ag 101°) and 1 Th. Through its 6 Se, Th shares faces with 2 Na, edges with 2 Na, 4 Ag and 2 Th, and corners with 12 Na and 2 Ag.", "No moments survive from a start with parallel spins.", "The band gap is direct, at Γ."], "on_the_method": {"known_error": "On compounds with a large volume per atom in our tests, it missed measured formation enthalpies by 0.06 eV per atom and volumes by 1.7% on average. Its competing phases and elements may have used any of our builds. Put on one zero, their energies agreed within 0.13 meV per atom in nine of ten, but about one magnetic run in fifty ended in another state."}}, "run_times": {"relaxation_and_ground_state": ["The learned potential PET-MAD, first guess at the structure, which DFT may not use (9 atoms): 10 s on 4 vCPUs (AMD EPYC).", "Our DFT code, r²SCAN+rVV10 single point, 2 runs (9 atoms): 15 s (36 k-points) and 32 s (48 k-points, spin-polarised) on 4 vCPUs (Intel Xeon).", "Our DFT code, r²SCAN+rVV10 single point (9 atoms, 200 k-points): 5 s on 16 vCPUs (AMD EPYC).", "Our DFT code, r²SCAN+rVV10 relaxation (9 atoms, 48 k-points, 6 steps): 7 s on 16 vCPUs (Intel Xeon).", "Our DFT code, r²SCAN+rVV10 single point with band energies (9 atoms, 48 k-points, bands at 91 k-points): 8 s on 16 vCPUs (Intel Xeon).", "Our DFT code, r²SCAN+rVV10 single point with band energies (9 atoms, 48 k-points, bands at 5 k-points): 15 s on 4 vCPUs (Intel Xeon).", "Our DFT code, r²SCAN+rVV10+SOC single point with band energies (9 atoms, 36 k-points, bands at 8 k-points): 8 s on 16 vCPUs (Intel Xeon).", "Together these used 12 vCPU-minutes."]}}